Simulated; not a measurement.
{"formula": "BaCl2·H2O", "space_group": "Pnma", "property": "point defect", "of": {"defect": "H vacancy", "site": ["H", "4c", 0.0824, 0.25, 0.6551]}, "method": {"name": "DD-RSH-CAM supercell at one k-point, with the atoms held where r²SCAN left them after a search in PBEsol, and corrected for its size", "program": "VASP 6.6.1, with our DFT code for the band gap and the permittivities, and pydefect 0.10.1 for the correction"}, "notes": ["In our tests on nine oxides of Zn, Cd or main-group metals, DD-RSH-CAM's gap was always wider than the measured one, by 0.7 eV on average. So this gap may be too wide, and levels may lie nearer one edge or both than is given.", "The remaining notes are on the crystal's structure and ground state.", "The gap in r²SCAN is typically 20 to 30% too narrow, by our tests."], "caution": "Some of these results are doubtful; see the notes after them.", "values": {"host_band_gap_eV": 8.63, "stable_charges": [1, 0, -1], "transition_levels": [{"charges": "+1/0", "above_valence_band_eV": 2.59, "below_conduction_band_eV": 6.04}, {"charges": "0/-1", "above_valence_band_eV": 3.4, "below_conduction_band_eV": 5.23}]}, "structure": {"cell": {"a": 11, "b": 4.515, "c": 9.124}, "sites": [["Ba", "4c", 0.1916, 0.25, 0.1013], ["O", "4c", 0.1535, 0.25, 0.5912], ["H", "4c", 0.0824, 0.25, 0.6551], ["H", "4c", 0.1185, 0.25, 0.494], ["Cl", "4c", 0.3783, 0.25, 0.8297], ["Cl", "4c", 0.3967, 0.25, 0.377]], "relaxed_in": "r²SCAN", "starting_structure": "a calculated one from the Materials Project"}, "ground_state": {"method": "r²SCAN", "program": "our DFT code", "energy_above_hull_meV_per_atom": 1, "magnetic_order": "none"}, "notes_on_the_results": {"notes": ["Charges from +1 to −1 were calculated, in a supercell of 72 atoms whose images lie 10.2 Å apart. There, at one mean-value k-point, away from Γ, VASP relaxed six defect structures with PBEsol, and then, with r²SCAN, the best at each charge that the defect held. A relaxation stops, often at its first step in the second functional, once it is predicted to gain under 4 meV more in the first or 8 meV in the second, and that gain is counted. One that runs out of steps may have up to 50 meV left. The size correction (after Kumagai and Oba) uses a static permittivity of 7.0 to 11.5 by axis. Of two sites it is on the one that is lowest at a charge of −1, by 0.02 eV in PBEsol. Its other charges were started only there, and on another site its levels may differ.", "VASP then ran DD-RSH-CAM on three of the defect's structures and on the perfect cell, with the atoms held. Those are the states that were stable in r²SCAN or might become so, and the hybrid hasn't tested any other charge. The valence-band top is the perfect cell's highest level, moved by r²SCAN's step from its k-point to the true top, and the gap of 8.6 eV is DD-RSH-CAM's by our DFT code. DD-RSH-CAM's share of exact exchange falls from 100% at short range to 36% at long range, which is the inverse of the crystal's electronic permittivity, and is half way between at 0.4 Å.", "As the Fermi level rises through the gap, the defect's charge goes from +1 to 0, then −1. (+1/0) lies 2.59 eV above the valence-band top and 6.04 eV below the conduction-band bottom. (0/−1) lies 3.40 eV above the valence-band top and 5.23 eV below the conduction-band bottom.", "Counting from the valence-band top, the study from r²SCAN's energies, in HSE06's gap of 6.6 eV, has (+1/0) at 1.28 eV; (0/−1) at 1.87 eV. That puts (+1/0) 5.33 eV and (0/−1) 4.74 eV below HSE06's conduction-band bottom.", "At a charge of −1, one H atom nearby moves 1.1 Å, to lie between two empty sites, and then has 1 O at 0.96 Å. At a charge of 0, with one unpaired electron and 83% of the atoms' spin on one O, one H atom nearby moves 1.9 Å, into the empty site (so that the vacancy is then on that atom's site), and then has 1 O at 0.99 Å. At a charge of +1, its nearest O (at first 0.98 Å away) moves about 0.4 Å inwards, and one Cl and one O have formed a bond of 1.68 Å.", "At a charge of 0, DD-RSH-CAM leaves a force of 1.6 eV/Å, net of any in the perfect cell, on an atom, so that state might gain up to some tenths of an eV by relaxing.", "At a charge of 0 the vacancy has moved from the site that is named to a neighbouring one, which may be of another kind. Only the nearest neighbours are listed, so longer bonds may be left out."], "on_the_method": {"known_error": "This sort of defect wasn't checked systematically, but donors' levels deeper than 0.1 eV were 0.4 eV from measured ones on average, and anion vacancies' 0.2 eV."}}, "run_times": {"this_property": ["Our DFT code, r²SCAN DFPT permittivity and Born charges with their ground state (24 atoms, 24 k-points, further k-points of its own for the field's response): 16 s on 16 vCPUs (AMD EPYC).", "Our DFT code, RPA@r²SCAN dielectric matrix at one q-point with its ground state (24 atoms, 2 k-points, 1,890 empty bands, 150 eV screening cutoff): 90 s on 16 vCPUs (AMD EPYC).", "Our DFT code, DD-RSH-CAM single point (24 atoms, 12 k-points): 78 s on 16 vCPUs (AMD EPYC).", "Our DFT code, DD-RSH-CAM's screened stand-in single point with band energies (24 atoms, 12 k-points, bands at 2 k-points): 1.7 min on 16 vCPUs (Intel Xeon).", "Our DFT code, r²SCAN single point (24 atoms, 24 k-points): 13 s on 4 vCPUs (AMD EPYC).", "Our DFT code, HSE06 single point with band energies (24 atoms, 12 k-points, bands at 2 k-points): 88 s on 16 vCPUs (AMD EPYC).", "Our DFT code, r²SCAN single point with band energies (24 atoms, 48 k-points, bands at 4 k-points): 22 s on 4 vCPUs (AMD EPYC).", "Our DFT code, r²SCAN DFPT Γ-point phonons, permittivity and Born charges with their ground state (24 atoms, 24 k-points, further k-points of its own for the field's response): 49 s on 16 vCPUs (AMD EPYC).", "pydefect, finite-size charge corrections, 7 runs: 2 to 3 s each on 4 vCPUs, summing to 15 s.", "Its runs, timed or not, include those on the perfect crystal, and the semilocal search for the defect's structures."]}}